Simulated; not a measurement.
{"formula": "ZrIr3B4", "space_group": "P6_3/m", "property": "vacancy", "of": {"defect": "Zr vacancy", "charge": 0}, "method": {"name": "r²SCAN supercell, relaxed in a fixed cell", "program": "dft", "known_error": "In 25 pure metals the vacancy's energy was 0.3 eV from the measured one on average and up to 1.1 eV off; no alloy or metallic compound was checked, and of magnetic compounds only two oxides, whose O vacancies were 0.3 and 0.9 eV too high."}, "notes": ["It is in a supercell of 96 atoms that repeats every 10.4 Å.", "In the compound the chemical potential of Zr is at most its element's, and wherever it is lower, the vacancy costs less by as much.", "The values leave out spin–orbit coupling."], "values": {"formation_energy_with_its_atom_put_in_its_element_eV": 2.39, "the_same_with_no_atom_moved_eV": 3.31, "element_as": "ω-Zr (space group P6/mmm, lower in r²SCAN than its usual form)", "change_of_net_moment_muB": 0.0}, "structure": {"cell": {"a": 7.585, "c": 3.527}, "sites": [["Zr", "2c", "1/3", "2/3", 0.25], ["Ir", "6h", 0.3309, 0.074, 0.25], ["B", "2b", 0, 0, 0], ["B", "6h", 0.4474, 0.3967, 0.25]], "relaxed_in": "r²SCAN", "starting_structure": "a calculated one from the Materials Project"}, "ground_state": {"method": "r²SCAN", "program": "dft", "energy_above_hull_meV_per_atom": 4, "magnetic_order": "none"}, "notes_on_the_results": {"notes": ["Relaxing moves the nearest atoms: 9 B by 0.16 Å inwards; 9 Ir by 0.02 Å outwards on average.", "A learned potential (PET-OMat) gave DFT its first guess, and found no other low minimum by pushing the atoms around this vacancy."]}, "run_times": {"this_property": ["The learned potential PET-OMat, relaxations of a supercell with a vacancy (95 atoms, 1 defect position): 45 s on 16 vCPUs (AMD EPYC).", "r²SCAN relaxation in a fixed cell, 2 runs (3×3×3 k-mesh, 5 steps): 56 s (95 atoms) and 2.2 min (96 atoms) on 16 vCPUs (AMD EPYC).", "r²SCAN single point, 5 runs: from 15 s (16 atoms, 972 k-points) to 3.2 min (95 atoms, 162 k-points) on 16 vCPUs, summing to 7.6 min.", "r²SCAN single point (16 atoms, 162 k-points): 11 s on 4 vCPUs (AMD EPYC).", "Together these used 3.1 vCPU-hours.", "Its runs, timed or not, include those on the perfect crystal, but not any shared ones behind its element's energy."]}}